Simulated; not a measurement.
{"formula": "Sr5Ca4Mg2", "space_group": "Pbam", "property": "Bader charges", "method": {"name": "r²SCAN, with Bader's analysis of the density", "program": "our DFT code", "known_error": "In our tests on over 100 crystals, our DFT code's and VASP's mean charges of an element differed by 0.01 e in the median, and by about 0.3 e at most, in perchlorates, where our DFT code's match a calculation with all the electrons."}, "notes": ["Sites are numbered by element in the order of the structure's list, and are given only where an element's atoms differ by 0.05 e or more.", "A Bader charge is not an oxidation state: in a salt it's usually smaller, and in an alloy it also counts how the atoms share the space.", "Our own script averages the atoms' charges, and gives any maximum of the density on a bond between two like atoms of a non-metal or metalloid to those atoms.", "Electrons between the atoms, as in an electride, count as an atom's unless the density has a maximum there."], "caution": "The crystal's structure or ground state is in some doubt; see the notes after the results.", "structure": {"cell": {"a": 10.296, "b": 22.957, "c": 4.219}, "sites": [["Sr", "2a", 0, 0, 0], ["Sr", "4g", 0.1286, 0.4231, 0], ["Sr", "4g", 0.2356, 0.2243, 0], ["Ca", "4h", 0.0682, 0.847, 0.5], ["Ca", "4h", 0.2085, 0.5751, 0.5], ["Mg", "4h", 0.0162, 0.3054, 0.5]], "relaxed_in": "r²SCAN", "starting_structure": "a calculated one from the Alexandria database"}, "values": {"mean_charges_e": {"Sr": 0.92, "Ca": -0.19, "Mg": -1.93}, "charges_of_unlike_sites_e": {"Sr1": 0.72, "Sr2": 0.92, "Sr3": 1.04, "Ca1": 0.02, "Ca2": -0.39}, "mean_basin_volumes_Å3": {"Sr": 32.4, "Ca": 51.5, "Mg": 65.1}}, "ground_state": {"method": "r²SCAN", "program": "our DFT code", "energy_above_hull_meV_per_atom": 47, "magnetic_order": "none", "kind_of_order_is_decided_in_this_method": false}, "notes_on_the_results": {"notes": ["The remaining notes are on the crystal's structure and ground state.", "No moments are counted, by the atomic spheres and the net moment, but the run that gives the ground state's energy is spin-polarised, which the real crystal may not be. Its spin density's absolute value adds up to 0.39 μB per atom. Other results here may be for a state without spin. A rougher run with a net moment of 2 μB held in the primitive cell lay 11.3 meV per atom lower, so a state with moments probably lies lower."]}, "run_times": {"this_property": ["Our DFT code, r²SCAN single point with Bader charges (22 atoms, 96 k-points, spin-polarised): 1.7 h on 16 vCPUs (Intel Xeon)."]}}